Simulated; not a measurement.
{"material": "amorphous SiO₂/largely crystalline HfO₂ with an oxide layer of 75% Sc and 25% La", "family": "dipole layers between amorphous silica and largely crystalline hafnia", "design": {"dopant": "La", "codopant": "Sc", "share": 75}, "added_cations_1e14_per_cm2": {"La": 1.81, "Sc": 5.44}, "method": "Learned potentials made this structure. NEP89 quenched the two films, and PET-MAD relaxed them, and then, with every mass set to 25 u, melted the middle of the stack at 5000 K, held it at 3200 K for 4.5 ps, cooled it to 1400 K in 9 ps and then to 100 K, and relaxed it. r²SCAN at 500 eV (PAW, Γ point, dipole correction) then relaxed it for up to 12 steps, towards 0.12 eV/Å. Atoms tagged 0 stayed where the potentials put them, and those tagged 2 moved as one body. The undoped stacks' and crystalline oxides' values were calculated beforehand in the DFT code, with the same PAW files. A threshold shift is the vacuum step of a blank, which is the same stack with a layer of HfO₂, less this stack's.", "check_against_measurements": "This method missed its check: for six elements, differences between mean shifts were 0.32 V off, where 0.25 was allowed and predicting no change gives 0.44. That supports a large change's direction, and not its size. The other quantities are unchecked. Measured with Sc alone, in other stacks: −0.05 V for a whole film of its oxide, with fixed charge taken out (Adachi et al., ECS Transactions 11(4), 157, 2007).", "limits": "There is no silicon channel, gate metal or fixed charge, and the layer was put at the interface by hand. The potentials have no explicit long-range electrostatics. PET-MAD's energies favour large dipoles more than r²SCAN's do, so it probably exaggerates differences between layers. The slab's free faces can set its gap. The melt's height is fixed by an assumed volume for each oxide, which the added thickness mostly repeats.", "note": "This is one small glass. Its step scatters from glass to glass by 0.6 to 1.2 V, depending on the layer, so only the mean of many is a prediction. A state's shares are as the DFT code divides it among the atoms, and another division would give other shares.", "zero_of_the_shifts": "The blank only adds HfO₂ to HfO₂, which should shift nothing, yet its vacuum step lies 0.26 ± 0.05 V from that of the stack with no layer, for an unknown cause. So the zero of these shifts is unsure by about that much, and those from the blank were mostly more negative than the measured ones.", "threshold_shift_of_all_cells_V": {"mean": -0.344, "standard_error": 0.061, "cells": 128, "mean_from_the_stack_with_no_layer": -0.079}, "r2SCAN": {"vacuum_step_hafnia_less_silica_eV": -2.743, "slab_gap_eV": 3.693, "highest_filled_state_shares": {"Si": 0.02, "O": 0.96, "Hf": 0.01, "Sc": 0.01, "La": 0.01}, "lowest_empty_state_shares": {"Si": 0.0, "O": 0.41, "Hf": 0.52, "Sc": 0.0, "La": 0.07}, "threshold_shift_V": 1.049, "largest_force_left_eV_per_angstrom": 0.092, "dopants": {"La": {"effective_coordination_number": 5.36, "oxygen_bond_angstrom": 2.415, "share_of_its_oxygens_on_Si": 0.42, "share_of_its_oxygens_on_Hf": 0.67}, "Sc": {"effective_coordination_number": 4.87, "oxygen_bond_angstrom": 2.067, "share_of_its_oxygens_on_Si": 0.48, "share_of_its_oxygens_on_Hf": 0.67}}, "Si_O_Si_bridges": 40, "oxygens_on_one_Si": 16, "O_O_bonds": 0}, "structure_from_the_learned_potentials": {"cell_angstrom": [10.5, 10.5, 29.0], "elements": "Si O O O O O Si O O O O O Si Si O Si O O O Si O O O Si O Si Si Si O O Si Si O Si Si Si O O O Si Si O Si O O Si O O O O O Si O Si O O O O Si O Si O Si O O O O O O O O O O O O O O O Hf Hf O O O O O Hf Hf Hf Hf O O O O O O O Hf O Hf Hf O Hf O Hf Hf O O O O O Hf O O O O O O Hf O O O Hf O O Hf Hf O Hf O O Hf O Hf Hf O Hf O O O O O O Hf Hf O Sc O O Sc La O O O Sc O O O Sc O Sc O La Sc O", "tags": "11011111001111111000010010000111011000100000100000101010101000101110011111122212122121211121221121222221222111211212211212111112221221221112221111111111111111111111", "positions_angstrom": [[9.837, 2.508, 11.449], [3.846, 7.496, 15.167], [5.498, 1.942, 7.807], [4.722, 7.294, 11.578], [8.62, 1.642, 11.994], [3.408, 8.29, 9.604], [2.506, 6.969, 9.361], [6.387, 10.044, 14.866], [8.62, 5.064, 6.707], [3.021, 6.167, 8.013], [4.126, 7.229, 17.64], [9.365, 3.943, 10.88], [4.736, 8.528, 10.492], [5.658, 0.176, 16.157], [4.488, 4.542, 11.616], [2.621, 6.443, 14.658], [7.362, 5.543, 11.526], [2.45, 4.68, 5.804], [6.457, 4.384, 8.036], [3.416, 8.642, 6.268], [3.221, 0.674, 7.447], [8.402, 5.832, 9.188], [1.993, 8.897, 7.064], [6.089, 3.212, 6.985], [1.263, 7.219, 14.222], [8.752, 9.887, 7.329], [2.376, 6.126, 6.498], [6.188, 8.374, 7.819], [5.011, 3.895, 5.981], [3.872, 1.545, 9.919], [3.795, 5.954, 11.742], [3.98, 0.941, 11.434], [9.232, 0.253, 6.03], [8.782, 5.444, 10.718], [1.669, 1.726, 13.305], [0.744, 7.982, 7.591], [3.233, 3.182, 7.8], [9.786, 8.64, 7.502], [1.005, 7.51, 9.112], [7.53, 5.58, 7.823], [8.826, 3.444, 6.608], [0.48, 1.343, 7.647], [0.002, 1.269, 6.088], [3.533, 9.895, 5.238], [2.556, 6.08, 10.701], [3.462, 3.5, 6.2], [7.404, 2.807, 6.137], [4.726, 8.61, 7.201], [8.807, 0.345, 8.648], [3.287, 2.171, 5.294], [7.455, 2.754, 15.607], [3.953, 1.818, 8.349], [2.505, 0.993, 12.117], [2.821, 0.724, 5.841], [2.524, 2.79, 14.274], [9.991, 2.781, 5.681], [4.889, 1.785, 12.46], [9.069, 2.975, 8.15], [7.205, 5.112, 13.072], [6.768, 6.92, 7.401], [9.789, 1.638, 8.708], [0.836, 6.633, 6.66], [3.58, 8.368, 16.569], [7.237, 9.408, 7.155], [4.627, 9.94, 11.284], [10.476, 1.787, 10.139], [0.499, 2.6, 12.599], [3.229, 7.18, 5.587], [1.272, 0.677, 5.327], [3.198, 5.749, 13.305], [6.417, 3.729, 13.281], [6.003, 8.511, 9.451], [6.106, 3.041, 18.6], [3.687, 1.514, 19.965], [8.921, 3.475, 17.969], [10.036, 5.366, 23.713], [1.979, 5.372, 23.752], [7.547, 3.623, 21.944], [8.557, 1.625, 16.784], [0.831, 0.116, 23.333], [9.962, 8.708, 16.095], [10.074, 3.615, 21.756], [1.98, 8.865, 23.752], [0.952, 5.3, 19.958], [4.781, 5.378, 23.694], [2.33, 0.346, 19.225], [3.412, 8.87, 22.218], [10.314, 3.628, 19.601], [2.533, 5.228, 18.386], [7.088, 7.912, 16.587], [4.782, 1.877, 23.696], [0.911, 9.324, 19.585], [10.073, 7.117, 21.756], [4.822, 7.122, 21.736], [4.8, 4.642, 15.221], [7.007, 5.037, 16.815], [8.664, 5.373, 22.24], [1.599, 6.998, 18.263], [8.664, 1.873, 22.24], [0.832, 7.118, 23.335], [7.549, 7.125, 21.945], [6.072, 0.126, 23.328], [4.781, 8.875, 23.692], [1.88, 2.861, 16.351], [0.833, 3.617, 23.335], [2.293, 0.118, 21.934], [4.821, 3.621, 21.739], [4.53, 9.662, 16.788], [3.708, 5.664, 19.941], [6.139, 8.989, 19.338], [6.074, 3.624, 23.327], [9.792, 5.997, 15.534], [8.826, 8.882, 20.032], [7.221, 5.375, 23.757], [0.842, 1.613, 19.778], [2.296, 3.621, 21.937], [10.036, 8.874, 23.712], [9.925, 6.619, 13.469], [6.527, 6.42, 19.148], [1.983, 1.867, 23.752], [8.612, 1.771, 20.093], [6.074, 7.125, 23.324], [8.788, 5.016, 20.104], [9.007, 0.402, 15.272], [4.721, 7.488, 19.622], [7.633, 7.929, 18.477], [9.866, 0.365, 17.736], [3.413, 1.87, 22.22], [7.224, 1.877, 23.762], [7.545, 0.127, 21.946], [7.328, 4.544, 18.745], [7.221, 8.876, 23.758], [3.412, 5.372, 22.22], [9.83, 0.167, 19.707], [2.293, 7.12, 21.933], [8.663, 8.876, 22.239], [3.497, 3.675, 17.357], [1.084, 3.827, 17.991], [4.938, 1.568, 15.791], [4.82, 0.123, 21.739], [10.041, 1.867, 23.709], [10.072, 0.114, 21.753], [0.263, 7.286, 19.722], [0.538, 10.354, 16.032], [9.488, 7.032, 18.256], [8.89, 4.311, 15.703], [2.141, 5.608, 15.985], [6.83, 0.492, 17.328], [8.159, 8.975, 15.154], [5.97, 0.909, 19.722], [3.485, 9.026, 20.024], [8.731, 4.832, 13.655], [1.977, 1.023, 17.24], [0.52, 7.124, 16.537], [10.34, 2.718, 15.929], [8.84, 8.159, 13.561], [2.042, 8.859, 16.508], [5.803, 6.331, 15.69], [6.61, 6.32, 13.974], [4.389, 3.674, 13.373], [9.854, 6.378, 11.499], [7.064, 1.486, 13.468], [5.409, 3.341, 16.573], [1.203, 0.577, 14.349]]}, "structure_after_r2SCAN": {"cell_angstrom": [10.5, 10.5, 29.0], "elements": "Si O O O O O Si O O O O O Si Si O Si O O O Si O O O Si O Si Si Si O O Si Si O Si Si Si O O O Si Si O Si O O Si O O O O O Si O Si O O O O Si O Si O Si O O O O O O O O O O O O O O O Hf Hf O O O O O Hf Hf Hf Hf O O O O O O O Hf O Hf Hf O Hf O Hf Hf O O O O O Hf O O O O O O Hf O O O Hf O O Hf Hf O Hf O O Hf O Hf Hf O Hf O O O O O O Hf Hf O Sc O O Sc La O O O Sc O O O Sc O Sc O La Sc O", "tags": "11011111001111111000010010000111011000100000100000101010101000101110011111122212122121211121221121222221222111211212211212111112221221221112221111111111111111111111", "positions_angstrom": [[9.902, 2.553, 11.421], [3.897, 7.548, 15.09], [5.498, 1.942, 7.807], [4.753, 7.295, 11.558], [8.696, 1.704, 12.012], [3.416, 8.294, 9.608], [2.51, 6.976, 9.353], [6.402, 10.046, 14.793], [8.62, 5.064, 6.707], [3.021, 6.167, 8.013], [4.164, 7.256, 17.565], [9.434, 3.975, 10.837], [4.75, 8.532, 10.48], [5.677, 0.193, 16.076], [4.514, 4.551, 11.568], [2.675, 6.485, 14.605], [7.404, 5.544, 11.469], [2.45, 4.68, 5.804], [6.457, 4.384, 8.036], [3.416, 8.642, 6.268], [3.221, 0.674, 7.447], [8.434, 5.855, 9.155], [1.993, 8.897, 7.064], [6.089, 3.212, 6.985], [1.321, 7.256, 14.154], [8.752, 9.887, 7.329], [2.376, 6.126, 6.498], [6.188, 8.374, 7.819], [5.011, 3.895, 5.981], [3.877, 1.542, 9.916], [3.821, 5.963, 11.704], [3.996, 0.936, 11.416], [9.232, 0.253, 6.03], [8.829, 5.464, 10.67], [1.707, 1.753, 13.27], [0.744, 7.982, 7.591], [3.233, 3.182, 7.8], [9.786, 8.64, 7.502], [1.011, 7.517, 9.114], [7.53, 5.58, 7.823], [8.826, 3.444, 6.608], [0.48, 1.343, 7.647], [0.002, 1.269, 6.088], [3.533, 9.895, 5.238], [2.564, 6.087, 10.695], [3.462, 3.5, 6.2], [7.404, 2.807, 6.137], [4.726, 8.61, 7.201], [8.807, 0.345, 8.648], [3.287, 2.171, 5.294], [7.482, 2.752, 15.538], [3.953, 1.818, 8.349], [2.527, 0.979, 12.105], [2.821, 0.724, 5.841], [2.572, 2.806, 14.232], [9.991, 2.781, 5.681], [4.896, 1.811, 12.426], [9.069, 2.975, 8.15], [7.242, 5.127, 13.011], [6.768, 6.92, 7.401], [9.789, 1.638, 8.708], [0.836, 6.633, 6.66], [3.614, 8.392, 16.501], [7.237, 9.408, 7.155], [4.647, 9.94, 11.286], [10.5, 1.782, 10.129], [0.576, 2.665, 12.556], [3.229, 7.18, 5.587], [1.272, 0.677, 5.327], [3.25, 5.758, 13.274], [6.452, 3.748, 13.235], [6.017, 8.524, 9.45], [6.146, 3.051, 18.513], [3.693, 1.496, 19.893], [8.963, 3.463, 17.906], [10.052, 5.354, 23.633], [1.994, 5.359, 23.672], [7.563, 3.611, 21.864], [8.589, 1.63, 16.698], [0.846, 0.104, 23.253], [9.983, 8.696, 16.021], [10.089, 3.603, 21.675], [1.996, 8.853, 23.672], [0.983, 5.291, 19.884], [4.796, 5.365, 23.614], [2.34, 0.316, 19.17], [3.427, 8.858, 22.137], [10.358, 3.626, 19.52], [2.561, 5.225, 18.291], [7.128, 7.92, 16.514], [4.798, 1.865, 23.615], [0.917, 9.311, 19.53], [10.088, 7.105, 21.676], [4.837, 7.11, 21.655], [4.853, 4.674, 15.174], [7.072, 5.046, 16.735], [8.68, 5.361, 22.16], [1.629, 7.006, 18.209], [8.679, 1.861, 22.16], [0.847, 7.106, 23.254], [7.565, 7.113, 21.864], [6.088, 0.113, 23.247], [4.796, 8.862, 23.611], [1.925, 2.816, 16.296], [0.848, 3.605, 23.254], [2.308, 0.105, 21.854], [4.836, 3.608, 21.659], [4.55, 9.695, 16.731], [3.729, 5.659, 19.853], [6.164, 8.984, 19.261], [6.089, 3.612, 23.247], [9.899, 5.957, 15.461], [8.836, 8.872, 19.964], [7.236, 5.363, 23.677], [0.84, 1.599, 19.704], [2.311, 3.608, 21.857], [10.052, 8.861, 23.632], [9.991, 6.633, 13.402], [6.555, 6.417, 19.063], [1.998, 1.854, 23.672], [8.593, 1.734, 20.018], [6.089, 7.113, 23.244], [8.817, 5.015, 20.031], [9.033, 0.397, 15.202], [4.753, 7.476, 19.542], [7.659, 7.926, 18.398], [9.871, 0.341, 17.662], [3.428, 1.858, 22.14], [7.239, 1.864, 23.682], [7.561, 0.114, 21.865], [7.375, 4.544, 18.648], [7.236, 8.864, 23.678], [3.427, 5.36, 22.14], [9.833, 0.158, 19.625], [2.308, 7.108, 21.852], [8.679, 8.864, 22.158], [3.526, 3.661, 17.264], [1.125, 3.814, 17.914], [4.966, 1.586, 15.694], [4.836, 0.111, 21.658], [10.056, 1.855, 23.628], [10.087, 0.101, 21.673], [0.281, 7.267, 19.644], [0.552, 10.345, 15.972], [9.506, 7.016, 18.179], [8.941, 4.307, 15.614], [2.219, 5.674, 15.95], [6.842, 0.505, 17.247], [8.184, 8.976, 15.074], [5.982, 0.891, 19.628], [3.51, 9.011, 19.953], [8.769, 4.861, 13.592], [1.992, 0.994, 17.196], [0.56, 7.132, 16.477], [10.374, 2.698, 15.864], [8.878, 8.143, 13.502], [2.071, 8.863, 16.455], [5.848, 6.353, 15.62], [6.644, 6.338, 13.903], [4.424, 3.698, 13.322], [9.895, 6.404, 11.445], [7.066, 1.481, 13.377], [5.461, 3.35, 16.492], [1.228, 0.618, 14.318]]}, "run_times": ["melt and quench of 2 cells with the learned potential PET-MAD, 64 runs (164 atoms): 1,986 to 5,424 s each on 4 vCPUs (AMD EPYC, Intel Xeon).", "r²SCAN relaxation, 128 runs (164 atoms): 110 to 802 s each on 16 vCPUs (AMD EPYC, Intel Xeon).", "HSE06 single point, 4 runs (164 atoms): 373 to 626 s each on 16 vCPUs (AMD EPYC, Intel Xeon)."]}